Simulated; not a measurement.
{"formula": "La3Zn3Al", "space_group": "C2/m", "property": "plasma frequency and Fermi velocity", "method": {"name": "r²SCAN", "program": "The DFT code and BoltzTraP2 26.3.1", "known_error": "In our tests on 28 metals, its plasma frequencies missed the measured ones by 13% in the median and were mostly too high, most of all in the magnets Fe and FeSn, at 1.7 and 2.6 times the measured."}, "notes": ["BoltzTraP2 interpolated the bands from 481 irreducible k-points. The sums over the Fermi surface are at 300 K, without spin–orbit coupling. The plasma frequency is Drude's, unscreened. All electrons are taken to have one mean free path λ, which isn't calculated. Correlations that make electrons heavier are left out."], "structure": {"cell": {"a": 10.631, "b": 4.704, "c": 15.114, "beta": 109.62}, "sites": [["La", "4i", 0.0481, 0, 0.3867], ["La", "4i", 0.1077, 0, 0.9219], ["La", "4i", 0.2717, 0, 0.2313], ["Zn", "4i", 0.37, 0, 0.4634], ["Zn", "4i", 0.4026, 0, 0.9239], ["Zn", "4i", 0.4307, 0, 0.7663], ["Al", "4i", 0.2476, 0, 0.6028]], "relaxed_in": "r²SCAN", "starting_structure": "a calculated one from the Alexandria database"}, "values": {"plasma_frequency_eV": 1.94, "rms_fermi_velocity_1e5_m_per_s": 2.31, "resistivity_times_mean_free_path_1e-16_ohm_m2": 33.1, "lowest_plasma_frequency_eV": 1.8, "highest_plasma_frequency_eV": 2.04, "resistivity_times_mean_free_path_along_best_axis_1e-16_ohm_m2": 30.0, "resistivity_times_mean_free_path_along_worst_axis_1e-16_ohm_m2": 37.6}, "ground_state": {"method": "r²SCAN", "program": "dft", "energy_above_hull_meV_per_atom": 31, "magnetic_order": "none"}, "notes_on_the_results": {"notes": ["The plasma frequency is 2.04 eV at 3° from [10−1], 1.99 along b and 1.80 at 17° from [101], with a root mean square of 1.94. On their own k-mesh, these sums have 0.69 states per eV and atom at the Fermi level.", "The resistivity times λ is 30.0 × 10⁻¹⁶ Ω m² at 6° from [10−1], 32.6 along b and 37.6 at 15° from [101], with a harmonic mean of 33.1."]}, "run_times": {"this_property": ["r²SCAN single point with band energies, 5 runs (14 atoms, 144 k-points): from 19 s (bands at 64 k-points) to 66 s (bands at 320 k-points) on 16 vCPUs (AMD EPYC), summing to 3.8 min.", "BoltzTraP2, band interpolation and Boltzmann transport, 3 runs (14 atoms, 10 bands): from 2 s (198 irreducible k-points) to 3 s (481 irreducible k-points) on 4 vCPUs (AMD EPYC), summing to 8 s.", "Together these used 62 vCPU-minutes."]}}